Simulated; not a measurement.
{"formula": "Ag4ZrS4", "space_group": "I-42m", "property": "infrared spectrum", "method": {"name": "r²SCAN, from the harmonic vibrations at Γ and the Born charges", "program": "dft", "known_error": "In our tests of r²SCAN on 200 measured infrared and Raman lines of 41 crystals, half of the frequencies were within 1.6% and nine in ten within 7%, soft ones worst, but no intensity was compared with a measurement."}, "notes": ["By symmetry, the optical modes are 3A1 + B1, seen in Raman spectra alone; 4B2 + 7E, seen in both Raman and infrared spectra; and 2A2, seen in neither.", "Only a few kinds of bond are examined in naming a mode's motion, so it may also stretch others.", "The lines are at their harmonic, transverse frequencies. Stability away from Γ wasn't calculated. Intensities are areas, averaged over directions and for a mole of the formula as it's written. A relative one has the largest as 100, and is null where symmetry forbids the line. Brackets give the direction of the field that is absorbed. Only the main shares of the kinetic energy are given.", "The remaining notes are on the crystal's structure and ground state.", "r²SCAN puts Cu's and Ag's filled d levels too high, so such a compound's gap is typically 0.6 to 1.1 eV too narrow, and can close."], "caution": "Some of these results are doubtful; see the notes after them.", "structure": {"cell": {"a": 6.127, "c": 11.105}, "sites": [["Ag", "4c", 0, 0.5, 0], ["Ag", "4e", 0, 0, 0.2829], ["Zr", "2a", 0, 0, 0], ["S", "8i", 0.2294, 0.2294, 0.1262]], "relaxed_in": "r²SCAN", "starting_structure": "a calculated one from the Alexandria database"}, "values": {"infrared_active_lines": 11, "strongest_line_cm-1": 374, "its_intensity_km_per_mol": 817, "total_intensity_km_per_mol": 1504, "highest_polar_longitudinal_frequency_cm-1": 394, "lines": [{"frequency_cm-1": 19, "symmetry": "E (⊥ c)", "relative_intensity": 0, "raman_active": true, "kinetic_energy": "Ag 91%"}, {"frequency_cm-1": 36, "symmetry": "A2", "relative_intensity": null, "raman_active": false, "kinetic_energy": "Ag 93%"}, {"frequency_cm-1": 61, "symmetry": "A1", "relative_intensity": null, "raman_active": true, "kinetic_energy": "Ag 97%"}, {"frequency_cm-1": 72, "symmetry": "B2 (∥ c)", "relative_intensity": 0, "raman_active": true, "kinetic_energy": "Ag 94%"}, {"frequency_cm-1": 75, "symmetry": "E (⊥ c)", "relative_intensity": 0, "raman_active": true, "kinetic_energy": "Ag 87%"}, {"frequency_cm-1": 87, "symmetry": "E (⊥ c)", "relative_intensity": 1, "raman_active": true, "kinetic_energy": "Ag 93%"}, {"frequency_cm-1": 113, "symmetry": "B2 (∥ c)", "relative_intensity": 6, "raman_active": true, "kinetic_energy": "Zr 39%, Ag 35%, S 26%"}, {"frequency_cm-1": 151, "symmetry": "E (⊥ c)", "relative_intensity": 6, "raman_active": true, "kinetic_energy": "Ag 45%, Zr 36%, S 19%"}, {"frequency_cm-1": 185, "symmetry": "E (⊥ c)", "relative_intensity": 0, "raman_active": true, "kinetic_energy": "S 90%", "motion": "stretches Ag–S"}, {"frequency_cm-1": 199, "symmetry": "A2", "relative_intensity": null, "raman_active": false, "kinetic_energy": "S 93%", "motion": "stretches Ag–S"}, {"frequency_cm-1": 207, "symmetry": "B2 (∥ c)", "relative_intensity": 10, "raman_active": true, "kinetic_energy": "S 79%, Zr 17%", "motion": "stretches Ag–S"}, {"frequency_cm-1": 216, "symmetry": "E (⊥ c)", "relative_intensity": 20, "raman_active": true, "kinetic_energy": "S 80%", "motion": "stretches Ag–S"}, {"frequency_cm-1": 220, "symmetry": "A1", "relative_intensity": null, "raman_active": true, "kinetic_energy": "S 97%", "motion": "stretches Ag–S"}, {"frequency_cm-1": 229, "symmetry": "B1", "relative_intensity": null, "raman_active": true, "kinetic_energy": "S 100%", "motion": "stretches Ag–S"}, {"frequency_cm-1": 370, "symmetry": "B2 (∥ c)", "relative_intensity": 40, "raman_active": true, "kinetic_energy": "S 75%, Zr 25%", "motion": "stretches Zr–S and Ag–S"}, {"frequency_cm-1": 374, "symmetry": "E (⊥ c)", "relative_intensity": 100, "raman_active": true, "kinetic_energy": "S 74%, Zr 25%", "motion": "stretches Zr–S and Ag–S"}, {"frequency_cm-1": 381, "symmetry": "A1", "relative_intensity": null, "raman_active": true, "kinetic_energy": "S 100%", "motion": "stretches Ag–S and Zr–S"}]}, "ground_state": {"method": "r²SCAN", "program": "dft", "energy_above_hull_meV_per_atom": 51, "magnetic_order": "none"}, "notes_on_the_results": {"notes": ["The Born charges, as means over directions and each element's atoms, are 0.88 for Ag, 2.84 for Zr and −1.59 for S. A line's dipole needn't follow from the mean Born charges, since their principal values run from 0.53 to 1.24 for Ag and from −2.70 to −1.01 for S.", "The lowest vibration at Γ, at 19 cm⁻¹, is too near zero to tell whether the crystal would distort."]}, "run_times": {"this_property": ["r²SCAN DFPT Γ-point phonons, permittivity and Born charges with their ground state (9 atoms, 75 k-points, further k-points of its own for the field's response): 36 s on 16 vCPUs (Intel Xeon).", "r²SCAN DFPT Γ-point phonons with their ground state (9 atoms, 288 k-points): 97 s on 16 vCPUs (Intel Xeon).", "Together these used 35 vCPU-minutes."]}}